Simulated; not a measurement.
{"formula": "Mg2Ge", "space_group": "Fm-3m", "property": "the electronic and static permittivities, Born charges and optical vibrations at Γ", "method": {"name": "the dielectric response, starting from the crystal as relaxed in r²SCAN+D3", "program": "our DFT code", "run_in": "r²SCAN+D3", "as_run": ["Our DFT code calculated the response to a field and the vibrations at Γ by perturbation theory in r²SCAN+D3, for the relaxed crystal. The k-mesh may be coarse for the vibrations. It wasn't refined further, since a small error in their forces would change the static permittivity by under 4%."], "by_quantity": ["birefringence: r²SCAN+D3, of the electrons alone, at long wavelengths; in size", "refractive index: r²SCAN+D3, of the electrons alone, at long wavelengths"], "in_general": "Perturbation theory gives the electronic permittivity and, except in most magnets, the Born charges. Where it can't take the ground state's functional, another stands in. Harmonic vibrations give the ions' part. Against measurements, r²SCAN's electronic permittivity was typically 5% off (HSE06's 2%), at worst 31% high or 66% low, and the top frequency 3%. Across 120 crystals, r²SCAN's static permittivity was typically 4% off below 20, and 21% above. Our DFT code gives the electrons' response and force constants. A repeat uses VASP. Our own scripts take slopes where runs give only forces or Berry phases, impose symmetry and sum rules, find the modes, and apply Gonze and Lee's formulas."}, "caution": "Some of these results are doubtful; see the notes after them.", "values": {"electronic_permittivity": 12.77, "static_permittivity": 18.9, "refractive_index": 3.573, "birefringence": 0, "lowest_optical_vibration_at_Γ_in_cm⁻¹": 228, "highest_vibration_at_Γ_without_the_longitudinal_shift_in_cm⁻¹": 269, "highest_vibration_at_Γ_with_the_longitudinal_shift_in_cm⁻¹": 277}, "structure": {"cell": {"a": 6.326}, "sites": [["Mg", "8c", 0.25, 0.25, 0.25], ["Ge", "4a", 0, 0, 0]], "relaxed_in": "r²SCAN+D3", "starting_structure": "a measured one from the Crystallography Open Database"}, "notes_on_the_results": {"notes": ["Our DFT code calculated the response to a field and the vibrations at Γ by perturbation theory in r²SCAN+D3, for the relaxed crystal. The k-mesh may be coarse for the vibrations. It wasn't refined further, since a small error in their forces would change the static permittivity by under 4%.", "Electronic permittivity ε∞, with the ions held: 12.77. Well below the gap and above the vibrations, the mean gives a refractive index of 3.573.", "Born charges in e, as means over directions: Mg +1.72, Ge −3.44.", "Static permittivity, with the ions free and the cell held: 18.9. The ions' part comes from the vibration at 228 cm⁻¹, whose kinetic energy is 60% Mg and 40% Ge.", "Optical vibrations at Γ, without the longitudinal shift, in cm⁻¹: 228* (×3), 269 (×3). Those marked * are infrared-active. The lowest one's kinetic energy is 60% Mg and 40% Ge, and the highest one's 100% Mg. With the field that a long polar wave brings, the highest frequency in any direction is 277 cm⁻¹, and that vibration's kinetic energy is 60% Mg and 40% Ge."]}, "run_times": {"this_calculation": ["Our DFT code, r²SCAN+D3 DFPT Γ-point phonons, permittivity and Born charges with their ground state (3 atoms, 6×6×6 k-mesh, 8×8×8 k-mesh for the field's response in a reduced basis): 72 s on 4 vCPUs (Intel Xeon)."]}}